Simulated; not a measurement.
{"formula": "GeTa(PO4)3", "space_group": "R3c", "property": "spontaneous polarisation and its reversal", "method": {"name": "r²SCAN, by the Berry phase along a path from a relaxed non-polar structure, at 0 K", "program": "The DFT code, with our own scripts for that structure, the path, the branch and the barrier", "known_error": "The error of these figures isn't known, since our tests against measurement counted no such run."}, "notes": ["Of six far references that were found, DFT was given only the two that a learned potential, PET-OMat, chose after relaxing each itself. No value here is the potential's.", "References were sought only in the crystal's primitive cell. An antipolar order that needs a larger cell wasn't tried, and could lie far lower, even below the crystal.", "The search can miss a real ferroelectric, as in our tests it did NaNO₂, which reverses by turning its groups.", "The values leave out spin–orbit coupling.", "The remaining notes are on the crystal's structure and ground state.", "In a wide-gap oxide of Ti, V, Nb, Ta, Mo or W, the gap in r²SCAN is typically 0 to 15% below the measured edge of absorption, by our tests.", "With spin–orbit coupling a gap in r²SCAN is usually too narrow, so it needn't be nearer the real one than the gap without."], "caution": "Some of these results are doubtful; see the notes after them.", "structure": {"cell": {"a": 8.468, "c": 21.716}, "sites": [["Ge", "6a", 0, 0, -0.0006], ["Ta", "6a", 0, 0, 0.2163], ["P", "18b", 0.0222, 0.2925, 0.104], ["O", "18b", 0.0166, 0.2038, 0.7625], ["O", "18b", 0.0516, 0.2049, 0.0472], ["O", "18b", 0.1608, 0.4727, 0.8279], ["O", "18b", 0.1923, 0.4747, 0.1133]], "relaxed_in": "r²SCAN", "starting_structure": "a calculated one from the Materials Project"}, "values": {"spontaneous_polarisation_μC_per_cm2": null, "switching_barrier_upper_bound_meV_per_atom": null, "polar_well_depth_upper_bound_meV_per_atom": null, "ideal_switching_field_upper_bound_MV_per_cm": null}, "ground_state": {"method": "r²SCAN", "program": "dft", "energy_above_hull_meV_per_atom": 0, "magnetic_order": "none"}, "notes_on_the_results": {"notes": ["This run failed a check, so its figures are only in these notes, as calculated, and aren't given as values. The route that was found is so long and so high that it says little of the crystal's own polarisation.", "The polarisation came out as 97.9 μC/cm², along −c. The polarisation is the change from the reference, a non-polar structure halfway to the reversed crystal, on the one branch that the Berry phase follows over 19 points of a path from there to the crystal, which are interpolated and not relaxed. It is the charge that this route carries, and one that moves other atoms, or turns whole molecules, can give another size or the opposite sign.", "Relaxed with its symmetry held, the reference has space group R-3c, and came out 130 meV per atom above the crystal.", "With its own axes and origin, it has a = 8.269 Å and c = 23.25 Å, with Ge at 6a (0, 0, 0.25), Ta at 6b (0, 0, 0), P at 18e (0.3022, 0, 0.25), O at 36f (0.0114, 0.1969, 0.5506) and O at 36f (0.0922, 0.226, 0.2915).", "From the reference to the crystal, the crystal's sites move along the polarisation by Ge −0.43, Ta +0.28, P +0.91, O1 +0.38, O2 −0.57, O3 +0.38 and O4 −0.19 Å, measured from the mean of the O atoms. The largest shift in any direction is 1.08 Å, of P.", "Barrier to reversal: at most 1726 meV per atom, at 49% of the way from the crystal to the reference. The points between the two are interpolated and not relaxed, so the hump may be far smaller or absent on a better path, and another route could be easier. Without the hump, the barrier would be the reference's own height.", "Ideal switching field: at most 892 MV/cm, from the path's steepest slope of the energy against the polarisation, with the whole crystal turning over at once. Real crystals switch at far lower fields, by moving the walls between domains, if they don't break down first.", "The path has a gap at every point that was calculated, and the reference's is 3.44 eV.", "Another reference, in space group R-3c, lies 1367 meV per atom above the crystal. It gives no polarisation, since it has no gap, or one under 0.15 eV, in r²SCAN (whose gaps are usually too narrow).", "The search found only far references, which take a large shear, or a shift of over 1.2 Å for some atom or 0.56 Å as a root mean square. A real crystal may well not switch by so long a route.", "A path with a barrier of over 300 meV per atom doesn't show that a field could reverse the crystal."]}, "run_times": {"this_property": ["The learned potential PET-OMat, screening of polarisation-switching paths (34 atoms, 6 paths): 44 s on 4 vCPUs (Intel Xeon).", "r²SCAN relaxation, 5 runs (34 atoms): from 8 s (25 k-points, 2 steps) to 19 s (243 k-points, 3 steps) on 16 vCPUs, summing to 59 s.", "r²SCAN single point (34 atoms, 108 k-points): 18 s on 16 vCPUs (Intel Xeon).", "r²SCAN single point with band energies (34 atoms, 25 k-points, bands at 35 k-points): 7 s on 16 vCPUs (AMD EPYC).", "r²SCAN single point with band energies (34 atoms, 25 k-points, bands at 4 k-points): 21 s on 4 vCPUs (Intel Xeon).", "r²SCAN single point with Berry-phase polarisation, 21 runs (34 atoms, 3×3×3 k-mesh): 24 to 52 s each on 4 vCPUs (Intel Xeon), summing to 13 min.", "Together these used 77 vCPU-minutes."]}}